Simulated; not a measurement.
{"formula": "In4SnS4", "space_group": "Pa-3", "property": "spin–orbit splittings at the band edges", "method": {"name": "r²SCAN with spin–orbit coupling", "program": "dft", "known_error": "In our tests on 11 semiconductors with no atom heavier than tellurium, r²SCAN's split-off energies were typically 5% under the measured ones (in Carrier and Wei, arXiv:cond-mat/0403409), while its gaps are usually too narrow, and its spin splittings have had only one test against measurement (Sakano et al., arXiv:1205.3005)."}, "notes": ["The bands, and so the gap, were made self-consistent with spin–orbit coupling, with no atom moved.", "The crystal has an inversion, which with time reversal keeps every level twofold, so no band's spins are split.", "The remaining notes are on the crystal's structure and ground state.", "The gap in r²SCAN+rVV10 is typically 20 to 30% too narrow, by our tests."], "values": {"r²SCAN_gap_without_the_coupling_eV": 1.81, "r²SCAN_gap_with_the_coupling_eV": 1.76, "valence_top_at": "Γ", "conduction_bottom_at": "Γ", "valence_split_off_energy_eV": 0.18, "valence_spin_splitting_meV": 0, "valence_spin_splitting_coefficient_α_eV_Å": 0, "conduction_spin_splitting_meV": 0, "conduction_spin_splitting_coefficient_α_eV_Å": 0}, "structure": {"cell": {"a": 12.416}, "sites": [["In", "8c", 0.2287, 0.2287, 0.2287], ["In", "24d", 0.0267, 0.5676, 0.7304], ["Sn", "8c", 0.0995, 0.0995, 0.0995], ["S", "8c", 0.4248, 0.4248, 0.4248], ["S", "24d", 0.073, 0.741, 0.176]], "relaxed_in": "r²SCAN+rVV10", "starting_structure": "a calculated one from the Materials Project"}, "ground_state": {"method": "r²SCAN+rVV10", "program": "dft", "energy_above_hull_meV_per_atom": 0, "magnetic_order": "none"}, "notes_on_the_results": {"notes": ["Without the coupling, the valence edge at Γ is a threefold level. With it, the edge there is fourfold, counting spins, and a twofold level lies 176 meV lower, which is the split-off energy.", "Without the coupling, the conduction edge isn't a threefold level that lies clear of the other bands, so it gets no split-off energy."]}, "run_times": {"this_property": ["r²SCAN single point, 2 runs (72 atoms): 17 s (3×3×3 k-mesh) and 21 s (2×2×2 k-mesh) on 16 vCPUs (AMD EPYC).", "r²SCAN single point with band energies, 2 runs (72 atoms, 2×2×2 k-mesh): 15 s (bands at 2 k-points) and 24 s (bands at 6 k-points) on 16 vCPUs (AMD EPYC).", "r²SCAN+SOC single point with band energies (72 atoms, 2×2×2 k-mesh, with a search for the band edges over many further k-points): 2.0 min on 16 vCPUs (AMD EPYC).", "Together these used 53 vCPU-minutes."]}}